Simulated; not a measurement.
{"formula": "Sr3Al2As4", "space_group": "C2/c", "property": "point defect", "of": {"defect": "interstitial H"}, "method": {"name": "DD-RSH-CAM supercell at one k-point, with the atoms held where r²SCAN+rVV10 left them after a search in PBEsol, and corrected for its size", "program": "VASP 6.6.1, with our DFT code for the band gap and the permittivities, and pydefect 0.10.1 for the correction", "known_error": "Hydrogen's levels were 0.13 eV from measured ones on average in eight semiconductors."}, "notes": ["Charges from +1 to −1 were calculated, in a supercell of 54 atoms whose images lie 10.4 Å apart. There, at one mean-value k-point, away from Γ, VASP relaxed twelve defect structures with PBEsol, and then, with r²SCAN+rVV10, the best at each charge that the defect held. A relaxation stops, often at its first step in the second functional, once it is predicted to gain under 4 meV more in the first or 8 meV in the second, and that gain is counted. One that runs out of steps may have up to 50 meV left. The size correction (after Kumagai and Oba) uses a static permittivity of 13.6 to 17.4 by axis.", "VASP then ran DD-RSH-CAM on four of the defect's structures and on the perfect cell, with the atoms held. Those are the states that were stable in r²SCAN or might become so, and the hybrid hasn't tested any other charge. The valence-band top is the perfect cell's highest level, moved by r²SCAN's step from its k-point to the true top, and the gap of 1.9 eV is DD-RSH-CAM's by our DFT code. DD-RSH-CAM's share of exact exchange falls from 100% at short range to 12% at long range, which is the inverse of the crystal's electronic permittivity, and is half way between at 0.4 Å.", "Only its likeliest places were calculated, so a lower one may have been missed. Only the nearest neighbours are listed, so longer bonds may be left out.", "The remaining notes are on the crystal's structure and ground state.", "The gap in r²SCAN+rVV10 is typically 20 to 30% too narrow, by our tests."], "structure": {"cell": {"a": 13.5, "b": 10.442, "c": 6.806, "beta": 90.48}, "sites": [["Sr", "4e", 0, 0.0982, 0.25], ["Sr", "8f", 0.1221, 0.3704, 0.5381], ["Al", "8f", 0.205, 0.1234, 0.9189], ["As", "8f", 0.116, 0.3245, 0.0245], ["As", "8f", 0.159, 0.0822, 0.5741]], "relaxed_in": "r²SCAN+rVV10", "starting_structure": "a calculated one from the Materials Project"}, "values": {"host_band_gap_eV": 1.91, "stable_charges": [1, -1], "transition_levels": [{"charges": "+1/-1", "above_valence_band_eV": 0.55, "below_conduction_band_eV": 1.36}]}, "ground_state": {"method": "r²SCAN+rVV10", "program": "our DFT code", "energy_above_hull_meV_per_atom": 0, "magnetic_order": "none"}, "notes_on_the_results": {"notes": ["As the Fermi level rises through the gap, the defect's charge goes from +1 to −1. (+1/−1) lies 0.55 eV above the valence-band top and 1.36 eV below the conduction-band bottom. It takes more than one electron at once (negative U), and there the charge 0 lies 0.53 eV higher by a hydrogen-like estimate.", "Counting from the valence-band top, the study from r²SCAN+rVV10's energies, in HSE06's gap of 1.8 eV, has (+1/−1) at 0.35 eV. That puts (+1/−1) 1.42 eV below HSE06's conduction-band bottom.", "At a charge of +1, it has 1 As at 1.57 Å. At a charge of −1, it has 4 Sr at 2.41 to 2.53 Å.", "In r²SCAN+rVV10 the lowest state at a charge of −1 came from the proton's own structure, and lies 0.78 eV below the best from the other starting structures."]}, "run_times": {"this_property": ["Our DFT code, r²SCAN DFPT permittivity and Born charges with their ground state (18 atoms, 50 k-points, further k-points of its own for the field's response): 3.0 min on 16 vCPUs (AMD EPYC).", "Our DFT code, RPA@r²SCAN dielectric matrix at one q-point with its ground state (18 atoms, 2 k-points, 2,001 empty bands, 150 eV screening cutoff): 91 s on 16 vCPUs (AMD EPYC).", "Our DFT code, DD-RSH-CAM single point (18 atoms, 36 k-points): 2.4 min on 32 vCPUs (AMD EPYC).", "Our DFT code, DD-RSH-CAM's screened stand-in single point with band energies (18 atoms, 36 k-points, bands at 2 k-points): 3.1 min on 32 vCPUs (AMD EPYC).", "Our DFT code, r²SCAN single point (18 atoms, 24 k-points): 7 s on 4 vCPUs (AMD EPYC).", "Our DFT code, r²SCAN single point (18 atoms, 90 k-points): 14 s on 16 vCPUs (AMD EPYC).", "Our DFT code, r²SCAN single point with band energies (18 atoms, 24 k-points, bands at 64 k-points): 16 s on 16 vCPUs (AMD EPYC).", "Our DFT code, r²SCAN single point with band energies, 2 runs (18 atoms): 12 s (24 k-points, bands at 5 k-points) and 27 s (50 k-points, bands at 4 k-points) on 4 vCPUs (AMD EPYC).", "Our DFT code, HSE06 single point with band energies (18 atoms, 36 k-points, bands at 1 k-point): 2.2 min on 32 vCPUs (AMD EPYC).", "Our DFT code, r²SCAN DFPT Γ-point phonons, permittivity and Born charges with their ground state (18 atoms, 30 k-points, further k-points of its own for the field's response): 7.4 min on 16 vCPUs (Intel Xeon).", "pydefect, finite-size charge corrections, 16 runs: 2 to 3 s each on 4 vCPUs (AMD EPYC), summing to 33 s.", "Its runs, timed or not, include those on the perfect crystal, and the semilocal search for the defect's structures."]}}